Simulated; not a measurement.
{"formula": "Sr2Cu4InSn3", "space_group": "P-4m2", "property": "electric field gradients and quadrupole couplings", "method": {"name": "r²SCAN", "program": "dft", "known_error": "In our tests on 74 crystals, 83 quadrupole couplings of various elements lay typically 10% from the measured ones, and within 25% four times in five, though small ones can be far off."}, "notes": ["Spin–orbit coupling is left out, which can move the gradients at and beside In and Sn. In our tests it moved some heavy elements' by next to nothing, and Bi's in Bi₂Se₃ by over half."], "caution": "Some of these results are doubtful; see the notes after them.", "values": {"sites": null}, "structure": {"cell": {"a": 4.507, "c": 10.833}, "sites": [["Sr", "2g", 0, 0.5, 0.2402], ["Cu", "1a", 0, 0, 0], ["Cu", "1b", 0.5, 0.5, 0], ["Cu", "2g", 0, 0.5, 0.6356], ["In", "1c", 0.5, 0.5, 0.5], ["Sn", "1d", 0, 0, 0.5], ["Sn", "2g", 0, 0.5, 0.8758]], "relaxed_in": "r²SCAN", "starting_structure": "a calculated one from the Alexandria database"}, "ground_state": {"method": "r²SCAN", "program": "dft", "energy_above_hull_meV_per_atom": 28, "magnetic_order": "none"}, "notes_on_the_results": {"notes": ["The gradients are for atoms at rest. Vzz is the tensor's principal value of largest size, in 10²¹ V/m², and η its asymmetry. C_Q is the size of eQVzz/h, for ⁶³Cu, which has spin 3/2 and Q = −220 mb (Stone, IAEA, INDC(NDS)-0833, 2021). A site's number counts its element's sites in the structure's order. None is given as a value, since a gradient at Cu didn't settle.", "At Cu1, Vzz = −0.21 along c and η = 0, so ⁶³Cu has C_Q = 1.10 MHz and its NQR line at 0.548 MHz.", "The gradient at Cu2 didn't settle, since its Vzz of about −0.13 changes by 0.07 on a coarser mesh of k-points.", "At Cu3, Vzz = +0.89 at right angles to c and η = 0.78, so ⁶³Cu has C_Q = 4.75 MHz and its NQR line at 2.61 MHz.", "By Löwdin's projections, Cu1's d orbitals hold 9.74 electrons, and dxy + dx²−y² − (dxz + dyz)/2 − dz² is 0.00, with z along the axis of Vzz; Cu3's d orbitals hold 9.74 electrons, and dxy + dx²−y² − (dxz + dyz)/2 − dz² is 0.00, with z along the axis of Vzz. These counts move charge from anions to cations, so they compare only between sites with like neighbours, and to about 0.03 electron. A positive imbalance makes Vzz more positive, but uneven p orbitals, which aren't counted, often outweigh it.", "Vzz at other sites: Sr +2.05, In −8.15, Sn1 −11.0, Sn2 +3.13.", "At another element's site that isn't called unsure, a coarser mesh of k-points may change the gradient by up to a quarter, or by 0.04 × 10²¹ V/m² where it is small."]}, "run_times": {"this_property": ["r²SCAN single point with electric field gradients (10 atoms, 1,800 k-points): 30 s on 16 vCPUs (AMD EPYC).", "r²SCAN single point with electric field gradients (10 atoms, 784 k-points): 58 s on 4 vCPUs (AMD EPYC).", "r²SCAN single point (10 atoms, 384 k-points): 50 s on 4 vCPUs (AMD EPYC).", "Together these used 15 vCPU-minutes."]}}